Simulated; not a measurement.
{"property": "hyperfine couplings of a paramagnetic defect, as ESR and ENDOR would see them", "host": "zinc-blende GaP", "formula": "GaP", "defect": "O on a site of P next to Te on a site of P", "symbol": "O_P–Te_P", "charge": 1, "spin_S": "1/2", "method": "Every coupling is calculated by DFT, and not measured, in the plane-wave PAW program VASP 6.6.1 (a patched build), with the tensors as in Szász, Hornos, Marsman and Gali (Phys. Rev. B 88, 075202). Each is under its method's name: the screened hybrid HSE06; DD-PBE0, an unscreened hybrid with a share of 1/ε∞ = 0.107 of exact exchange (with ε∞ from r²SCAN in our DFT code); the meta-GGA r²SCAN; or the GGA PBEsol. With less exact exchange a trapped carrier tends to spread further. The cell has 216 sites, on r²SCAN's lattice from our DFT code, with one mean-value k-point, a cutoff of 400 eV and the PAW files Ga_GW, O, P_GW and Te_GW. The starting structure and the spin came from an earlier search over sites, shapes and spins, in r²SCAN and HSE06 in our DFT code. HSE06 relaxed it at that spin, aiming at forces under 0.05 eV/Å. Each method was then made self-consistent at that one structure and spin, from HSE06's orbitals. To show the one k-point's error, which is probably smaller in the hybrids, PBEsol was also run on a 2×2×2 Monkhorst–Pack mesh. The contact term includes VASP's perturbative term for the core's polarisation at O, which VASP finds with a GGA's potential in every method. It leaves out the frozen core's polarisation at Ga, P and Te. No quadrupole coupling is given for Ga, as the field gradient there depends too much on the PAW file or on spin–orbit coupling. The calculation is scalar-relativistic, with no spin–orbit coupling, and so has no g shift and no orbital term. It has no vibrations either. Nuclear spins, moments and abundances are from EasySpin's table, after Stone (IAEA INDC(NDS)-0658 and 0650).", "lab_check": "For nuclei other than transition-metal guests' own, the method passed its check against 73 measured couplings of 45 centres: HSE06's median error in a coupling's size was 7%, with 65 within 30%. DD-PBE0's was 7%, r²SCAN's 10% and PBEsol's 19%. HSE06's median error in 16 measured quadrupole couplings' sizes was 8%, and 58 of 71 centres had the point group of their source's model. Signs weren't checked, and many of the measured values were read from abstracts or from others' tables. Another 8 measured centres have no finished calculation.", "known_error": "In tests in HSE06 on a few centres, the largest coupling of the atom with the most spin changed by up to 7% in a cell twice as large (5 centres, in SiC, AlN, Si₃N₄ and HfO₂), by up to 3% with a higher cutoff and finer grids (9 centres), and by under 1% when relaxed further (10). In the first two of those tests, weaker couplings changed by up to 11% and 6%. All of those were at the Γ point. For five more centres in smaller cells of InGaZnO₄, In₂O₃ and ZnO, three of them at a mean-value point, the higher cutoff and finer grids changed none by over 4%. In narrower gaps the spin reaches further, and the errors are larger: for Se⁺ in Si, in PBEsol, 512 sites on a mesh changed the nearest Si's coupling by about 20%, and a weaker one by over a factor of two. Each PAW file was tested on a few small radicals or free ions, against all-electron X2C in PySCF in the same functional, with the coupling's operator by our own code. Each isotope below has VASP's error in a for the worst test with s-like spin, and for the worst with pure p or d spin, whose a comes from polarisation alone, where there was such a test. Those errors are percentages of the all-electron HSE06 value, and a positive one lies on the side away from zero. With p or d spin, much of r²SCAN's and PBEsol's difference from HSE06 in a is this error in the core's treatment, so b and the atoms' spins compare the functionals more fairly. The field gradients weren't tested in that way. Quadrupole couplings of B, Zn, Ga, Ge and In may be somewhat off. Searching 61 defects again, with three times the random moves, found a lower state at 7 of their 183 stable charges (4%).", "definitions": "Couplings are for H = S·A·I, with the state's whole spin S, and include the sign of the isotope's magnetic moment. The isotropic part a is the contact term. The axial part b is half of the dipolar principal value of largest size, so an axial tensor has a + 2b along its axis and a − b across it. At g = 2, 28.0 MHz splits a line by 1 mT. Vzz is the electric field gradient's principal value of largest size, and η is |Vxx − Vyy|/|Vzz|. In the methods other than HSE06, b and Vzz are from the principal values whose axes lie nearest to HSE06's. An atom's spin is the net spin, in electrons, of all the space that is nearer to it than to any other atom, so a vacancy's is shared among its neighbours. The parts by angular momentum are those within its PAW sphere, which misses much of a diffuse orbital and can take in some of a neighbour's. Places are in Å from the defect's middle. They and the axes are in the Cartesian frame of the primitive cell below. A small v is a vacancy.", "notes": ["In the search this charge was never the lowest, at any Fermi level in the gap, so it would be seen only out of equilibrium, as after light or irradiation."], "structure_in_HSE06": {"in_words": "One Te lies on a 4-fold site of P, with 4 Ga at 2.63 to 2.67 Å. One O lies 0.57 Å from a 4-fold site of P, with 3 Ga at 1.95 to 2.02 Å. Those two atoms are 3.88 Å apart.", "atoms_as_element_x_y_z_spin": ["Te -1.20 1.52 -0.16 0.01", "O 1.20 -1.52 0.16 0.10", "Ga 0.33 -0.15 1.25 0.04", "Ga 2.65 -2.48 1.14 0.02", "Ga 0.19 -2.44 -1.32 0.03", "Ga -2.79 0.08 -1.68 0.00", "Ga 0.25 3.11 -1.70 0.00", "Ga -2.77 3.08 1.33 0.00", "Ga 2.81 0.24 -1.55 0.39"]}, "spin_on_all_atoms_by_element": {"HSE06": {"Ga": 0.61, "O": 0.1, "P": 0.29, "Te": 0.01}, "DD-PBE0": {"Ga": 0.59, "O": 0.1, "P": 0.31, "Te": 0.01}, "r²SCAN": {"Ga": 0.59, "O": 0.1, "P": 0.3, "Te": 0.01}, "PBEsol": {"Ga": 0.57, "O": 0.1, "P": 0.32, "Te": 0.01}, "PBEsol on the mesh": {"Ga": 0.57, "O": 0.1, "P": 0.32, "Te": 0.01}}, "isotopes": {"¹⁷O": {"I": "5/2", "γ/2π_MHz/T": -5.774, "Q_barn": -0.0256, "natural_abundance_percent": 0.038, "tests_on_radicals": {"with s-like spin": {"all_electron_a_in_HSE06_MHz": -275, "VASP's_error_percent": {"HSE06": 3, "r²SCAN": 15, "PBEsol": 6}}, "with pure p spin": {"all_electron_a_in_HSE06_MHz": -58.8, "VASP's_error_percent": {"HSE06": 5, "r²SCAN": 69, "PBEsol": 19}}, "VASP's_error_in_b_in_HSE06_percent": 2}}, "¹²⁵Te": {"I": "1/2", "γ/2π_MHz/T": -13.545, "natural_abundance_percent": 7.07, "tests_on_radicals": {"with s-like spin": {"all_electron_a_in_HSE06_MHz": -3150, "VASP's_error_percent": {"HSE06": -4, "r²SCAN": -17, "PBEsol": 0}}, "with pure p spin": {"all_electron_a_in_HSE06_MHz": 307, "VASP's_error_percent": {"HSE06": 92, "r²SCAN": 212, "PBEsol": 50}}, "VASP's_error_in_b_in_HSE06_percent": 3}}, "⁶⁹Ga": {"I": "3/2", "γ/2π_MHz/T": 10.248, "Q_barn": 0.171, "natural_abundance_percent": 60.108, "tests_on_radicals": {"with s-like spin": {"all_electron_a_in_HSE06_MHz": 1783, "VASP's_error_percent": {"HSE06": 1, "r²SCAN": -4, "PBEsol": 1}}, "with pure p spin": {"all_electron_a_in_HSE06_MHz": -310, "VASP's_error_percent": {"HSE06": 6, "r²SCAN": 39, "PBEsol": 2}}, "VASP's_error_in_b_in_HSE06_percent": 3}}, "³¹P": {"I": "1/2", "γ/2π_MHz/T": 17.251, "natural_abundance_percent": 100.0, "tests_on_radicals": {"with s-like spin": {"all_electron_a_in_HSE06_MHz": 1159, "VASP's_error_percent": {"HSE06": 2, "r²SCAN": -4, "PBEsol": 3}}, "with pure p spin": {"all_electron_a_in_HSE06_MHz": 131, "VASP's_error_percent": {"HSE06": 14, "r²SCAN": -21, "PBEsol": 31}}, "VASP's_error_in_b_in_HSE06_percent": -1}}}, "about_the_shells": "No symmetry was imposed on the runs. The approximate point group has those of the crystal's operations that keep the nearby atoms within 0.07 Å (0.2 Å in a flexible network, if its bonds match), and the main spins and their couplings within 15%, in HSE06 or on a mesh if one was run. Spins and tensors are averaged over it, since the supercell and its k-point often have less symmetry than the defect. Where they split like nuclei by more than that, the group found is too low. A shell is the nuclei of one element that lie about as far from the defect's middle and whose principal values match within about 5% of the largest, by symmetry or by chance. Its values are their mean, and its place, neighbours and axis are those of one of them. Only the defect's own atoms, those with the most spin and the most strongly coupled are given, and none that lies nearly as close to the defect's image in the next cell. The values are for one frozen structure, whose spin can be gathered on fewer atoms than ESR finds. A real centre that hops or tunnels between like distortions shows their average, and one on another of the host's sites may differ.", "approximate_point_group": "C1", "shells": [{"nucleus": "¹⁷O", "count": 1, "role": "the defect's own", "place_Å": "1.20 -1.52 0.16", "from_the_nearest_atom_with_the_most_spin_Å": 2.93, "neighbours": "3 Ga at 1.95 to 2.02 Å", "spin_on_each_atom": {"HSE06": 0.097, "DD-PBE0": 0.097, "r²SCAN": 0.097, "PBEsol": 0.097, "PBEsol on the mesh": 0.098}, "spin_in_its_sphere_in_HSE06": {"s": 0.019, "p": 0.026}, "isotropic_a_MHz": {"HSE06": -181, "DD-PBE0": -188, "r²SCAN": -178, "PBEsol": -194, "PBEsol on the mesh": -194}, "core's_part_of_a_in_HSE06_MHz": 0.92, "axial_b_MHz": {"HSE06": -6.55, "DD-PBE0": -6.31, "r²SCAN": -6.93, "PBEsol": -5.72, "PBEsol on the mesh": -5.83}, "principal_values_in_HSE06_MHz": [-194, -174, -174], "axis_of_b_in_HSE06": "0.39 0.73 -0.56", "quadrupole_coupling_eQVzz/h_MHz": {"HSE06": 6.75, "DD-PBE0": 6.42, "r²SCAN": 6.51, "PBEsol": 6.01, "PBEsol on the mesh": 6.0}, "η_in_HSE06": 0.12}, {"nucleus": "¹²⁵Te", "count": 1, "role": "the defect's own", "place_Å": "-1.20 1.52 -0.16", "from_the_nearest_atom_with_the_most_spin_Å": 4.43, "neighbours": "4 Ga at 2.63 to 2.67 Å", "spin_on_each_atom": {"HSE06": 0.01, "DD-PBE0": 0.011, "r²SCAN": 0.009, "PBEsol": 0.012, "PBEsol on the mesh": 0.012}, "spin_in_its_sphere_in_HSE06": {"p": 0.004, "d": 0.002}, "isotropic_a_MHz": {"PBEsol": 3.71, "PBEsol on the mesh": -2.23}, "axial_b_MHz": {"HSE06": -8.34, "DD-PBE0": -9.27, "r²SCAN": -8.42, "PBEsol": -9.99, "PBEsol on the mesh": -8.8}, "principal_values_in_HSE06_MHz": [-19.1, 7.03, 4.81], "axis_of_b_in_HSE06": "-0.51 0.68 -0.52"}, {"nucleus": "⁶⁹Ga", "count": 1, "role": "the one with the most spin in HSE06", "place_Å": "2.81 0.24 -1.55", "neighbours": "3 P at 2.36 to 2.37 Å", "spin_on_each_atom": {"HSE06": 0.391, "DD-PBE0": 0.351, "r²SCAN": 0.381, "PBEsol": 0.305, "PBEsol on the mesh": 0.306}, "spin_in_its_sphere_in_HSE06": {"s": 0.106, "p": 0.202, "d": -0.002}, "isotropic_a_MHz": {"HSE06": 1649, "DD-PBE0": 1453, "r²SCAN": 1614, "PBEsol": 1192, "PBEsol on the mesh": 1191}, "axial_b_MHz": {"HSE06": 81.4, "DD-PBE0": 74.3, "r²SCAN": 81.8, "PBEsol": 64.8, "PBEsol on the mesh": 65.1}, "principal_values_in_HSE06_MHz": [1812, 1568, 1568], "axis_of_b_in_HSE06": "0.61 0.56 -0.57"}, {"nucleus": "⁶⁹Ga", "count": 1, "place_Å": "5.55 2.97 -1.56", "from_the_nearest_atom_with_the_most_spin_Å": 3.87, "neighbours": "4 P at 2.36 Å", "spin_on_each_atom": {"HSE06": 0.022, "DD-PBE0": 0.021, "r²SCAN": 0.022, "PBEsol": 0.021, "PBEsol on the mesh": 0.02}, "spin_in_its_sphere_in_HSE06": {"s": 0.007, "p": 0.009, "d": 0.004}, "isotropic_a_MHz": {"HSE06": 110, "DD-PBE0": 108, "r²SCAN": 110, "PBEsol": 103, "PBEsol on the mesh": 93.1}, "axial_b_MHz": {"HSE06": 5.16, "DD-PBE0": 4.81, "r²SCAN": 5.33, "PBEsol": 4.27, "PBEsol on the mesh": 4.22}, "principal_values_in_HSE06_MHz": [120, 106, 104], "axis_of_b_in_HSE06": "-0.39 -0.43 0.82"}, {"nucleus": "⁶⁹Ga", "count": 1, "place_Å": "5.55 0.24 -4.28", "from_the_nearest_atom_with_the_most_spin_Å": 3.87, "neighbours": "4 P at 2.36 Å", "spin_on_each_atom": {"HSE06": 0.022, "DD-PBE0": 0.021, "r²SCAN": 0.021, "PBEsol": 0.021, "PBEsol on the mesh": 0.02}, "spin_in_its_sphere_in_HSE06": {"s": 0.007, "p": 0.009, "d": 0.004}, "isotropic_a_MHz": {"HSE06": 108, "DD-PBE0": 106, "r²SCAN": 107, "PBEsol": 101, "PBEsol on the mesh": 90.2}, "axial_b_MHz": {"HSE06": 5.06, "DD-PBE0": 4.72, "r²SCAN": 5.23, "PBEsol": 4.21, "PBEsol on the mesh": 4.16}, "principal_values_in_HSE06_MHz": [118, 103, 102], "axis_of_b_in_HSE06": "0.38 0.82 -0.43"}, {"nucleus": "⁶⁹Ga", "count": 1, "place_Å": "0.33 -0.15 1.25", "from_the_nearest_atom_with_the_most_spin_Å": 3.76, "neighbours": "1 O at 1.95 Å, 2 P at 2.34 to 2.37 Å and 1 Te at 2.67 Å", "spin_on_each_atom": {"HSE06": 0.035, "DD-PBE0": 0.039, "r²SCAN": 0.033, "PBEsol": 0.043, "PBEsol on the mesh": 0.042}, "spin_in_its_sphere_in_HSE06": {"s": 0.007, "p": 0.011, "d": 0.001}, "isotropic_a_MHz": {"HSE06": 103, "DD-PBE0": 141, "r²SCAN": 120, "PBEsol": 174, "PBEsol on the mesh": 145}, "axial_b_MHz": {"HSE06": 4.74, "DD-PBE0": 5.3, "r²SCAN": 4.47, "PBEsol": 5.75, "PBEsol on the mesh": 5.91}, "principal_values_in_HSE06_MHz": [112, 99.0, 97.4], "axis_of_b_in_HSE06": "0.61 -0.54 -0.58"}, {"nucleus": "³¹P", "count": 1, "place_Å": "1.50 1.61 -2.96", "from_the_nearest_atom_with_the_most_spin_Å": 2.37, "neighbours": "4 Ga at 2.32 to 2.37 Å", "spin_on_each_atom": {"HSE06": 0.056, "DD-PBE0": 0.054, "r²SCAN": 0.056, "PBEsol": 0.05, "PBEsol on the mesh": 0.05}, "spin_in_its_sphere_in_HSE06": {"s": 0.004, "p": 0.02, "d": 0.004}, "isotropic_a_MHz": {"HSE06": 81.2, "DD-PBE0": 68.3, "r²SCAN": 87.1, "PBEsol": 51.6, "PBEsol on the mesh": 58.5}, "axial_b_MHz": {"HSE06": 14.6, "DD-PBE0": 14.6, "r²SCAN": 14.8, "PBEsol": 13.5, "PBEsol on the mesh": 12.7}, "principal_values_in_HSE06_MHz": [110, 68.3, 65.0], "axis_of_b_in_HSE06": "0.41 -0.63 0.65"}, {"nucleus": "³¹P", "count": 1, "place_Å": "4.19 1.60 -0.21", "from_the_nearest_atom_with_the_most_spin_Å": 2.36, "neighbours": "4 Ga at 2.34 to 2.36 Å", "spin_on_each_atom": {"HSE06": 0.052, "DD-PBE0": 0.05, "r²SCAN": 0.052, "PBEsol": 0.046, "PBEsol on the mesh": 0.047}, "spin_in_its_sphere_in_HSE06": {"s": 0.004, "p": 0.018, "d": 0.004}, "isotropic_a_MHz": {"HSE06": 76.6, "DD-PBE0": 67.1, "r²SCAN": 83.0, "PBEsol": 54.5, "PBEsol on the mesh": 49.4}, "axial_b_MHz": {"HSE06": 13.2, "DD-PBE0": 13.0, "r²SCAN": 13.3, "PBEsol": 11.7, "PBEsol on the mesh": 12.4}, "principal_values_in_HSE06_MHz": [103, 65.1, 61.6], "axis_of_b_in_HSE06": "0.65 0.62 0.43"}], "agreement_between_methods": {"about": "Each is against HSE06. The overlap is 1 − Σ|s − s′|/Σ(|s| + |s′|) over all atoms, and is 1 where their spins are the same. The counts and the mean are over the shells above that have a principal value of 5 MHz or more in HSE06, and the mean is of the changes' sizes, in the principal value whose axis lies nearest to that of HSE06's largest.", "DD-PBE0": {"overlap_of_the_atoms'_spins": 0.95, "shells_with_the_same_sign_of_a": "8 of 8", "same_strongest_shell": true, "mean_change_in_the_largest_principal_value_percent": 10}, "r²SCAN": {"overlap_of_the_atoms'_spins": 0.98, "shells_with_the_same_sign_of_a": "7 of 8", "same_strongest_shell": true, "mean_change_in_the_largest_principal_value_percent": 5}, "PBEsol": {"overlap_of_the_atoms'_spins": 0.89, "shells_with_the_same_sign_of_a": "7 of 8", "same_strongest_shell": true, "mean_change_in_the_largest_principal_value_percent": 23}}, "host_crystal": {"space_group": "F-43m", "primitive_cell_Å": ["2.7260 -2.7260 0.0000", "-2.7260 0.0000 -2.7260", "2.7260 2.7260 0.0000"], "supercell_matrix": [[-3, -6, -3], [-3, 0, 3], [-3, 0, -3]], "nearest_image_Å": 16.4}, "run_times": ["a rough start in PBEsol or PBEsol+U, an HSE06 relaxation, and the couplings in HSE06 and then in the three other methods, and in PBEsol on a mesh, in VASP (216 atoms): 8,567 s on 32 vCPUs (Intel Xeon)."]}